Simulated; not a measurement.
{"formula": "Pr21Fe8C12Bi7", "space_group": "Fm-3m", "property": "magnetic ground state among collinear orders", "method": {"name": "r²SCAN", "program": "our DFT code", "known_error": "On metals of V to Ni other than oxides and halides in our tests, it told rightly whether a magnet has a net moment or is an antiferromagnet in 82 of 96, made strong magnets' net moments 14% too large on average, and gave moments to 13 of 22 that have no magnetic order. Its competing phases and elements may have used any of our builds. Put on one zero, their energies agreed within 0.13 meV per atom in nine of ten, but about one magnetic run in fifty ended in another state."}, "notes": ["The moments are spins alone, and a site's is that within a sphere whose radius is about 0.4 of its atom's shortest bond.", "A label such as Pr3 counts that element's sites, in the structure's order.", "Pr is calculated as trivalent, with its 4f electrons held in the core, so their moment and levels are left out. Its PAW file is pslibrary's, regenerated with an added f projector that was set by agreement with VASP.", "Plain r²SCAN's moments in the antiferromagnetic metals that we tested were about right where the measured ones are large, but 1 to 2 μB too high where those are about 2 μB or less. Plain r²SCAN also gives moments, small or large, to many metals that have no magnetic order."], "caution": "Some of these results are doubtful; see the notes after them.", "structure": {"cell": {"a": 16.413}, "sites": [["Pr", "4a", 0, 0, 0], ["Pr", "32f", 0.138, 0.138, 0.138], ["Pr", "48i", 0.5, 0.171, 0.171], ["Fe", "32f", 0.3063, 0.3063, 0.3063], ["C", "48g", 0.1077, 0.25, 0.25], ["Bi", "4b", 0.5, 0.5, 0.5], ["Bi", "24e", 0.2085, 0, 0]], "relaxed_in": "r²SCAN", "starting_structure": "a measured one from the Crystallography Open Database"}, "values": {"magnetic_order_without_4f_moments": "antiferromagnetic", "kind_of_order_is_decided_in_this_method": true, "net_moment_without_4f_moments_μB_per_formula_unit": 0.0, "site_moments_without_4f_moments_μB": {"Pr3": [0.04, -0.04, 0.0], "Fe": [1.84, -1.84], "C": [0.09, -0.09, 0.0]}, "list_of_orders": [{"order": "the ground state's order (spins opposed in 2/3 of the Fe–Fe pairs at 2.60 Å and 1/3 at 6.38 Å)", "energy_meV_per_magnetic_atom": -51}, {"order": "spins opposed in 2/3 of the Fe–Fe pairs at 2.60 Å and half at 6.38 Å", "energy_meV_per_magnetic_atom": -46}, {"order": "spins opposed in 2/3 of the Fe–Fe pairs at 2.60 Å and 2/3 at 6.38 Å", "energy_meV_per_magnetic_atom": -45}, {"order": "spins opposed in half of the Fe–Fe pairs at 2.60 Å and half at 6.38 Å", "energy_meV_per_magnetic_atom": -44}, {"order": "parallel spins", "energy_meV_per_magnetic_atom": 0}]}, "ground_state": {"method": "r²SCAN", "program": "our DFT code", "energy_above_hull_meV_per_atom": 0}, "notes_on_the_results": {"notes": ["By their coarse meshes of k-points, the list's energies can be several meV off.", "Spins are opposed in 2/3 of the Fe–Fe pairs at 2.61 Å. The spins form alternating (100) layers, 1.9 to 6.4 Å apart.", "This is the lowest state found from 26 collinear starts. The list's distances and energies, per Fe, are from rougher runs with fewer k-points, on the structure relaxed from parallel spins. With the two compared states relaxed and with the full k-points, this state lies 57 meV per Fe below parallel spins. The list leaves out further states, from −42 up.", "In its magnetic order, a distortion strains the crystal by up to 0.2% and shifts atoms by up to 0.01 Å, which is averaged out in the structure that is given.", "A further run with spin–orbit coupling gave no result, since in it the electrons did not reach self-consistency."]}}